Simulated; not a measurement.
{"material": "Pd(111) on Al-ended LiAlO₂(101) (γ-LiAlO₂ structure)", "family": "metal films on oxides and halides", "design": {"metal": "Pd(111)", "substrate": "LiAlO2(101):Al"}, "interface": "Pd(111) on Al-ended LiAlO₂(101) (γ-LiAlO₂ structure)", "metal_structure": "fcc", "model": "A clean film on a clean face, at 0 K. It is strained to a common cell with at least six of its atoms to a layer, and never to a smaller one or a multiple of that, even where the two lattices match, so it usually meets the face at many different sites. The work of adhesion is the work to part them, or twice the metal's surface energy if that is less. The contact angle follows from it by the Young–Dupré equation.", "method": "r²SCAN+rVV10 with PAW at 450 eV, in the DFT code. The learned potential PET-MAD searched for the face's reconstruction and the film's placing, and DFT relaxed the lowest that it found, with the ceramic's lower half held and the film's outer layers rigid. There is no dipole correction. Each material's crystal and surface energy, and an insulator's band edges, were calculated once beforehand, and aren't among this design's timed runs.", "check_against_measurements": {"summary": "The work of adhesion was compared with published wetting, mostly read at second hand (Harding 1970, Ogino 1973, Li 1992, Gladkikh 2015, and others). Nearly all is of liquid drops, whose works were divided by 0.78, the median ratio of the liquids' measured tensions to the calculated surface energies. On 46 pairs, changes were 0.73 J/m² off, against 0.84 for predicting none, but changes of substrate alone were no better than predicting none, and Fe, Co and Ni on silica came out about 1 J/m² too low. So the least change is supported only for a change of metal. A single contact angle, fitted to all pairs, does better, at 0.60. Pairs that reacted in the laboratory were left out, though some are allowed here, such as Ti on MgO. The angle was not scored, and the height and the barrier are unchecked. Three pairs that were found later, on Y₂O₃ and BaTiO₃, were missed by 0.4 to 0.6 J/m², and leave those figures nearly as they are. Only 16 of the listed crystals were compared, so the rest are unchecked, as are films of Sb, Bi and compounds.", "properties": {"work of adhesion": {"bar": "missed, with an error in a change of 0.73 J/m² where at most 0.45 was allowed, and 73% of signs right where 80% were needed", "least_change_taken_as_resolved": "0.8 J/m²"}}, "failed": {"a work of adhesion's change between two substrates": "an error in a change of 0.68 J/m², against a bar of 0.45 and 0.60 for predicting no change"}}, "warnings": ["This face's ending names its highest atoms, or an ionic crystal's highest cation, which needn't make up its whole outer plane."], "work_of_adhesion_J_per_m2": 1.38, "work_to_part_J_per_m2": 1.38, "work_to_part_before_sides_relax_J_per_m2": 2.09, "work_to_part_by_PET_MAD_J_per_m2": 1.1, "contact_angle_degrees": 106, "metal_surface_energy_J_per_m2": 1.89, "ceramic_surface_energy_mean_of_both_faces_J_per_m2": 1.73, "first_layer_above_highest_ceramic_atom_angstrom": 1.74, "first_layer_to_nearest_ceramic_atom": {"Pd–O": {"least_angstrom": 2.16, "mean_angstrom": 2.62}, "Pd–Al": {"least_angstrom": 2.42, "mean_angstrom": 2.81}, "Pd–Li": {"least_angstrom": 3.77, "mean_angstrom": 4.53}}, "in_the_top_angstrom_of_a_cell_of_the_bare_face": "3 O and 1 Al", "area_angstrom2": 83.1, "film_principal_strains": [0.0366, -0.0596], "angle_as_laid_between_film_shortest_in_plane_bond_and_face_shortest_repeat_degrees": 12.7, "k_mesh": [3, 3, 1], "electron_barrier_with_HSE06_edges_eV": 3.76, "ceramic_HSE06_gap_on_its_mesh_eV": 6.59, "barrier_range_over_the_middle_atoms_eV": 0.41, "barrier_definition": "The bulk's HSE06 conduction edge, lined up on the electrostatic potential at the slab's middle atoms, less the slab's r²SCAN+rVV10 Fermi level. The range is the span of those atoms' line-ups. That span is between single sites of a thin, relaxed slab, and isn't the mean's error. In 173 test designs the innermost atoms alone moved the mean by at most about 0.25 eV.", "bulk_HSE06_and_r2SCAN_edges_seconds_on_16_CPUs": 29, "crystals": ["LiAlO₂ is indexed in P41212, with a = 5.143 Å, c = 6.233 Å, as DFT relaxed it. It started from the Crystallography Open Database's entry 4002659, which PET-MAD relaxed first."], "structure_relaxed_by_PET_MAD": {"cell_angstrom": [[8.081, -5.143, 0.0], [8.081, 5.143, 0.0], [0.0, 0.0, 31.227]], "elements": ["O", "O", "Al", "Al", "O", "O", "O", "O", "Al", "Al", "Al", "Al", "O", "O", "O", "O", "Al", "Al", "O", "O", "Li", "Li", "O", "O", "Li", "Li", "Li", "Li", "O", "O", "Li", "Li", "O", "O", "Al", "Al", "O", "O", "O", "O", "Al", "Al", "Al", "Al", "O", "O", "O", "O", "Al", "Al", "O", "O", "Li", "Li", "O", "O", "Li", "Li", "Li", "Li", "O", "O", "Li", "Li", "O", "O", "Al", "Al", "O", "O", "O", "O", "Al", "Al", "Al", "Al", "O", "O", "O", "O", "Al", "Al", "O", "O", "Li", "Li", "O", "O", "Li", "Li", "Li", "Li", "O", "O", "Li", "Li", "Pd", "Pd", "Pd", "Pd", "Pd", "Pd", "Pd", "Pd", "Pd", "Pd", "Pd", "Pd", "Pd", "Pd", "Pd", "Pd", "Pd", "Pd", "Pd", "Pd", "Pd", "Pd", "Pd", "Pd", "Pd", "Pd", "Pd", "Pd", "Pd", "Pd", "Pd", "Pd", "Pd", "Pd", "Pd", "Pd", "Pd", "Pd", "Pd", "Pd", "Pd", "Pd", "Pd", "Pd", "Pd", "Pd", "Pd", "Pd", "Pd", "Pd", "Pd", "Pd"], "positions_angstrom": [[11.153, -1.423, 17.114], [3.054, -1.402, 17.142], [9.508, -0.884, 16.894], [1.411, -0.87, 16.88], [9.585, -4.29, 16.71], [9.397, 0.841, 16.757], [13.83, -0.859, 16.43], [5.792, -0.865, 16.419], [5.932, 0.893, 16.401], [14.07, 0.88, 16.465], [12.388, -1.719, 15.919], [4.313, -1.725, 15.971], [4.566, 1.72, 15.771], [12.679, 1.716, 15.878], [8.787, -1.695, 15.546], [8.779, 3.443, 15.538], [8.816, -3.448, 15.398], [8.773, 1.691, 15.37], [7.158, 1.086, 15.149], [7.203, -4.078, 15.191], [7.124, 4.192, 14.961], [7.143, -0.948, 14.945], [11.779, -1.074, 14.401], [3.718, -1.111, 14.428], [3.488, 0.904, 14.474], [11.614, 0.933, 14.484], [10.008, -1.63, 13.908], [10.014, 3.509, 13.916], [9.802, -3.645, 13.944], [9.808, 1.48, 13.958], [6.302, 1.635, 13.493], [6.337, -3.52, 13.509], [6.34, 3.661, 13.265], [6.346, -1.493, 13.268], [12.794, -0.888, 12.977], [4.716, -0.903, 12.989], [4.701, 0.845, 12.776], [12.794, 0.863, 12.782], [9.043, -0.862, 12.424], [9.047, 4.281, 12.429], [9.241, -4.247, 12.397], [9.243, 0.894, 12.4], [7.554, 3.466, 11.998], [7.553, -1.681, 11.995], [7.756, 1.714, 11.958], [7.753, -3.434, 11.953], [12.087, -1.712, 11.595], [4.003, -1.715, 11.602], [4.003, 1.671, 11.402], [12.084, 1.671, 11.402], [2.381, 1.067, 11.124], [10.462, 1.067, 11.124], [10.429, -0.959, 10.96], [2.348, -0.959, 10.96], [6.989, 4.062, 10.438], [6.989, -1.081, 10.438], [6.842, 0.983, 10.406], [6.842, -4.16, 10.406], [13.261, -1.602, 9.969], [5.18, -1.602, 9.969], [5.033, 1.492, 9.987], [13.114, 1.492, 9.987], [9.677, -3.51, 9.478], [9.677, 1.633, 9.478], [9.645, -1.52, 9.306], [9.645, 3.623, 9.306], [8.032, 4.252, 9.026], [8.032, -0.891, 9.026], [8.052, 0.87, 8.824], [8.052, -4.273, 8.824], [12.321, -0.852, 8.418], [4.24, -0.852, 8.418], [4.511, 0.915, 8.41], [12.592, 0.915, 8.41], [10.822, -1.69, 7.976], [2.741, -1.69, 7.976], [3.009, 1.705, 7.983], [11.09, 1.705, 7.983], [7.33, 3.477, 7.586], [7.33, -1.665, 7.586], [7.399, 1.695, 7.369], [7.399, -3.447, 7.369], [5.776, 1.044, 7.212], [13.856, 1.044, 7.212], [13.758, -0.898, 7.146], [5.678, -0.898, 7.146], [10.137, -1.148, 6.477], [2.056, -1.148, 6.477], [2.047, 0.66, 6.793], [10.128, 0.66, 6.793], [9.584, -2.562, 5.5], [9.584, 2.581, 5.5], [8.494, -3.87, 6.081], [8.494, 1.273, 6.081], [8.352, 4.554, 6.254], [8.352, -0.589, 6.254], [16.57, -4.072, 18.79], [19.071, -4.891, 19.062], [13.512, -0.57, 18.821], [20.945, -2.957, 18.939], [15.985, -1.323, 18.829], [15.296, 1.434, 18.718], [14.629, -6.079, 18.63], [18.482, -2.179, 19.048], [17.765, 0.782, 18.94], [8.985, -1.717, 19.101], [20.249, -0.096, 18.944], [11.561, -2.462, 18.96], [14.081, -3.302, 18.752], [16.243, -5.53, 21.209], [10.655, -1.248, 21.283], [13.178, -2.026, 21.185], [12.578, 0.728, 21.224], [15.656, -2.83, 21.13], [15.038, -0.056, 21.147], [22.527, -2.393, 21.111], [18.144, -3.602, 21.238], [17.519, -0.834, 21.205], [16.878, 1.881, 21.278], [20.035, -1.629, 21.257], [11.307, -3.98, 21.194], [13.781, -4.785, 21.12], [7.878, -1.967, 23.48], [10.365, -2.758, 23.48], [12.851, -3.549, 23.48], [12.23, -0.78, 23.48], [15.338, -4.341, 23.48], [14.716, -1.571, 23.48], [14.094, 1.198, 23.48], [17.824, -5.132, 23.48], [17.202, -2.363, 23.48], [16.581, 0.406, 23.48], [19.689, -3.154, 23.48], [19.067, -0.385, 23.48], [21.554, -1.176, 23.48], [16.788, -3.945, 25.727], [19.274, -4.736, 25.727], [13.68, -0.385, 25.727], [21.139, -2.758, 25.727], [16.166, -1.176, 25.727], [15.545, 1.593, 25.727], [14.923, -5.923, 25.727], [18.653, -1.967, 25.727], [18.031, 0.802, 25.727], [9.329, -1.571, 25.727], [20.518, 0.011, 25.727], [11.815, -2.363, 25.727], [14.302, -3.154, 25.727]]}, "structure_relaxed_by_DFT": {"cell_angstrom": [[8.081, -5.143, 0.0], [8.081, 5.143, 0.0], [0.0, 0.0, 31.227]], "elements": ["O", "O", "Al", "Al", "O", "O", "O", "O", "Al", "Al", "Al", "Al", "O", "O", "O", "O", "Al", "Al", "O", "O", "Li", "Li", "O", "O", "Li", "Li", "Li", "Li", "O", "O", "Li", "Li", "O", "O", "Al", "Al", "O", "O", "O", "O", "Al", "Al", "Al", "Al", "O", "O", "O", "O", "Al", "Al", "O", "O", "Li", "Li", "O", "O", "Li", "Li", "Li", "Li", "O", "O", "Li", "Li", "O", "O", "Al", "Al", "O", "O", "O", "O", "Al", "Al", "Al", "Al", "O", "O", "O", "O", "Al", "Al", "O", "O", "Li", "Li", "O", "O", "Li", "Li", "Li", "Li", "O", "O", "Li", "Li", "Pd", "Pd", "Pd", "Pd", "Pd", "Pd", "Pd", "Pd", "Pd", "Pd", "Pd", "Pd", "Pd", "Pd", "Pd", "Pd", "Pd", "Pd", "Pd", "Pd", "Pd", "Pd", "Pd", "Pd", "Pd", "Pd", "Pd", "Pd", "Pd", "Pd", "Pd", "Pd", "Pd", "Pd", "Pd", "Pd", "Pd", "Pd", "Pd", "Pd", "Pd", "Pd", "Pd", "Pd", "Pd", "Pd", "Pd", "Pd", "Pd", "Pd", "Pd", "Pd"], "positions_angstrom": [[11.165, -1.362, 17.112], [3.031, -1.415, 17.124], [9.508, -0.874, 16.871], [1.399, -0.871, 16.84], [9.58, -4.29, 16.69], [9.371, 0.852, 16.749], [13.839, -0.851, 16.418], [5.783, -0.85, 16.428], [5.923, 0.907, 16.395], [14.082, 0.887, 16.455], [12.39, -1.7, 15.91], [4.314, -1.718, 15.967], [4.544, 1.734, 15.787], [12.674, 1.721, 15.906], [8.793, -1.692, 15.531], [8.771, 3.448, 15.502], [8.818, -3.442, 15.371], [8.759, 1.697, 15.35], [7.145, 1.086, 15.136], [7.202, -4.071, 15.174], [7.123, 4.206, 14.929], [7.141, -0.936, 14.933], [11.778, -1.057, 14.401], [3.721, -1.103, 14.433], [3.503, 0.924, 14.446], [11.623, 0.953, 14.468], [10.018, -1.627, 13.884], [10.024, 3.501, 13.889], [9.814, -3.642, 13.933], [9.812, 1.478, 13.955], [6.314, 1.635, 13.464], [6.348, -3.517, 13.478], [6.336, 3.663, 13.264], [6.345, -1.492, 13.271], [12.794, -0.881, 12.971], [4.719, -0.9, 12.987], [4.696, 0.85, 12.788], [12.792, 0.872, 12.793], [9.041, -0.86, 12.429], [9.044, 4.283, 12.433], [9.241, -4.247, 12.387], [9.243, 0.893, 12.392], [7.552, 3.469, 11.992], [7.552, -1.677, 11.99], [7.752, 1.715, 11.975], [7.749, -3.432, 11.968], [12.082, -1.713, 11.605], [3.997, -1.716, 11.615], [4.003, 1.671, 11.402], [12.084, 1.671, 11.402], [2.381, 1.067, 11.124], [10.462, 1.067, 11.124], [10.429, -0.959, 10.96], [2.348, -0.959, 10.96], [6.989, 4.062, 10.438], [6.989, -1.081, 10.438], [6.842, 0.983, 10.406], [6.842, -4.16, 10.406], [13.261, -1.602, 9.969], [5.18, -1.602, 9.969], [5.033, 1.492, 9.987], [13.114, 1.492, 9.987], [9.677, -3.51, 9.478], [9.677, 1.633, 9.478], [9.645, -1.52, 9.306], [9.645, 3.623, 9.306], [8.032, 4.252, 9.026], [8.032, -0.891, 9.026], [8.052, 0.87, 8.824], [8.052, -4.273, 8.824], [12.321, -0.852, 8.418], [4.24, -0.852, 8.418], [4.511, 0.915, 8.41], [12.592, 0.915, 8.41], [10.822, -1.69, 7.976], [2.741, -1.69, 7.976], [3.009, 1.705, 7.983], [11.09, 1.705, 7.983], [7.33, 3.477, 7.586], [7.33, -1.665, 7.586], [7.399, 1.695, 7.369], [7.399, -3.447, 7.369], [5.776, 1.044, 7.212], [13.856, 1.044, 7.212], [13.758, -0.898, 7.146], [5.678, -0.898, 7.146], [10.137, -1.148, 6.477], [2.056, -1.148, 6.477], [2.047, 0.66, 6.793], [10.128, 0.66, 6.793], [9.584, -2.562, 5.5], [9.584, 2.581, 5.5], [8.494, -3.87, 6.081], [8.494, 1.273, 6.081], [8.352, 4.554, 6.254], [8.352, -0.589, 6.254], [16.569, -4.148, 18.788], [19.08, -4.951, 19.017], [13.524, -0.642, 18.799], [20.936, -3.012, 18.91], [16.008, -1.378, 18.79], [15.274, 1.393, 18.702], [14.61, -6.132, 18.655], [18.487, -2.256, 18.98], [17.739, 0.738, 18.896], [8.988, -1.756, 19.069], [20.238, -0.125, 18.911], [11.554, -2.533, 18.911], [14.085, -3.354, 18.751], [16.238, -5.542, 21.158], [10.655, -1.264, 21.228], [13.17, -2.035, 21.142], [12.567, 0.716, 21.185], [15.649, -2.845, 21.097], [15.027, -0.077, 21.1], [22.515, -2.403, 21.091], [18.139, -3.616, 21.182], [17.516, -0.85, 21.14], [16.868, 1.856, 21.222], [20.02, -1.642, 21.191], [11.3, -3.997, 21.151], [13.77, -4.806, 21.096], [7.888, -1.95, 23.418], [10.374, -2.741, 23.418], [12.86, -3.532, 23.418], [12.239, -0.763, 23.418], [15.347, -4.324, 23.418], [14.725, -1.554, 23.418], [14.104, 1.215, 23.418], [17.833, -5.115, 23.418], [17.212, -2.346, 23.418], [16.59, 0.424, 23.418], [19.698, -3.137, 23.418], [19.076, -0.368, 23.418], [21.563, -1.159, 23.418], [16.797, -3.928, 25.665], [19.283, -4.719, 25.665], [13.689, -0.368, 25.665], [21.148, -2.741, 25.665], [16.175, -1.159, 25.665], [15.554, 1.61, 25.665], [14.932, -5.906, 25.665], [18.662, -1.95, 25.665], [18.04, 0.819, 25.665], [9.338, -1.554, 25.665], [20.527, 0.028, 25.665], [11.824, -2.346, 25.665], [14.311, -3.137, 25.665]]}, "run_times": ["search of a film's placings with PET-MAD (148 atoms): 140 s on 16 vCPUs (AMD EPYC).", "r²SCAN+rVV10 relaxation of a slab, 5 runs (52 to 148 atoms): 83 to 428 s each on 16 vCPUs (AMD EPYC, Intel Xeon).", "r²SCAN+rVV10 levels of a slab (148 atoms): 102 s on 16 vCPUs (AMD EPYC)."]}